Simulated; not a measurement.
{"formula": "LaY2In3Te6", "space_group": "C2/m", "property": "Seebeck coefficient against doping and temperature", "of": {"carriers": "electrons"}, "method": {"name": "Boltzmann equation at a constant relaxation time, on HSE06's bands with spin–orbit coupling, as our own script fitted them to its levels and r²SCAN's", "program": "The DFT code and BoltzTraP2 26.3.1", "known_error": "In our tests on 16 doped crystals with gaps under 1 eV in r²SCAN, it missed 66 measured coefficients by 20 μV/K in the median, and nine in ten by under 70. Our checks add no k-points between the lines that a note describes, so a value can occasionally be off by several times what they show, above all where many bands cross near an edge, as in a supercell."}, "notes": ["The undoped values hang on the gap, and the coefficient above all on the assumption that electrons and holes have the same relaxation time. At 300 K they hold only for a perfect crystal, since a real one's defects can outnumber so few carriers.", "Each mass is that of one parabolic band with as many electrons and the same conductivity or Seebeck coefficient. Those are of the electrons alone, and count the undoped crystal's own among them.", "The values without an axis are for grains of all orientations side by side. In so low a symmetry the axes are the conductivity's principal ones, which are found anew at each doping and temperature.", "While one sign of carrier conducts, the coefficient depends on how the relaxation time changes with energy, and not on its length. The second set of values has scattering in proportion to the density of states, which in doped crystals missed measurements by more, nearly always falling short, and sometimes had the wrong sign.", "The highest power factor is sought among the dopings of 10¹⁷ to 10²¹ per cm³ that give the coefficient the carriers' own sign, and leave the Fermi level within 0.5 eV of the gap.", "Doping only moves the Fermi level in the static crystal's bands, which is crude at 10²¹ per cm³. Phonon drag and polarons are left out, and whether the crystal can be so doped or so heated isn't calculated."], "caution": "Some of these results are doubtful; see the notes after them.", "structure": {"cell": {"a": 7.71, "b": 13.337, "c": 8.412, "beta": 107.75}, "sites": [["La", "2a", 0, 0, 0], ["Y", "4g", 0, 0.333, 0], ["In", "2d", 0, 0.5, 0.5], ["In", "4h", 0, 0.1638, 0.5], ["Te", "4i", 0.2712, 0, 0.7781], ["Te", "8j", 0.2479, 0.1725, 0.226]], "relaxed_in": "r²SCAN+rVV10", "starting_structure": "a calculated one from the Alexandria database"}, "values": {"net_doping_per_cm3": [1e+18, 1e+19, 1e+20, 1e+21], "seebeck_coefficient_microvolt_per_K": {"300 K": [-553, -365, -182, -48], "600 K": [26, -357, -261, -92], "900 K": [56, -64, -287, -126]}, "seebeck_coefficient_with_scattering_by_density_of_states_microvolt_per_K": {"300 K": [-281, -297, -125, -29], "600 K": [253, 240, -172, -68], "900 K": [171, 196, 67, -94]}, "seebeck_coefficient_by_axis_microvolt_per_K": {"best conducting": {"300 K": [-546, -354, -174, -48], "600 K": [-83, -389, -257, -92], "900 K": [-21, -157, -292, -125]}, "second": {"300 K": [-572, -382, -195, -54], "600 K": [-41, -391, -272, -99], "900 K": [0, -136, -303, -134]}, "third": {"300 K": [-522, -360, -176, -13], "600 K": [241, -104, -228, -34], "900 K": [200, 185, -159, -59]}}, "conductivity_over_relaxation_time_1e18_per_ohm_m_s": {"300 K": [0.052, 0.52, 5.0, 39], "600 K": [0.34, 0.53, 4.4, 36], "900 K": [1.5, 1.3, 4.1, 34]}, "conductivity_over_relaxation_time_by_axis_1e18_per_ohm_m_s": {"best conducting": {"300 K": [0.086, 0.85, 7.9, 58], "600 K": [0.38, 0.77, 6.8, 54], "900 K": [1.6, 1.6, 6.1, 51]}, "second": {"300 K": [0.057, 0.56, 5.8, 51], "600 K": [0.34, 0.62, 5.5, 49], "900 K": [1.5, 1.4, 5.2, 47]}, "third": {"300 K": [0.015, 0.14, 1.4, 7.8], "600 K": [0.3, 0.18, 1.1, 6.2], "900 K": [1.4, 0.99, 0.94, 5.0]}}, "undoped_seebeck_coefficient_microvolt_per_K": {"300 K": 211, "600 K": 98, "900 K": 68}, "undoped_seebeck_coefficient_with_scattering_by_density_of_states_microvolt_per_K": {"300 K": 464, "600 K": 237, "900 K": 167}, "undoped_seebeck_coefficient_by_axis_microvolt_per_K": {"best conducting": {"300 K": 50, "600 K": 6, "900 K": -6}, "second": {"300 K": 437, "600 K": 250, "900 K": 14}, "third": {"300 K": 161, "600 K": 44, "900 K": 199}}, "undoped_conductivity_over_relaxation_time_1e18_per_ohm_m_s": {"300 K": 0.0097, "600 K": 0.38, "900 K": 1.5}, "undoped_conductivity_over_relaxation_time_by_axis_1e18_per_ohm_m_s": {"best conducting": {"300 K": 0.01, "600 K": 0.39, "900 K": 1.6}, "second": {"300 K": 0.0095, "600 K": 0.37, "900 K": 1.5}, "third": {"300 K": 0.0091, "600 K": 0.36, "900 K": 1.5}}, "undoped_carriers_of_each_sign_per_cm3": {"300 K": 4.3e+16, "600 K": 1.8e+18, "900 K": 8.2e+18}, "fermi_level_above_the_conduction_band_bottom_eV": {"300 K": [-0.1, -0.04, 0.03, 0.18], "600 K": [-0.22, -0.14, -0.02, 0.17], "900 K": [-0.28, -0.24, -0.09, 0.15]}, "conductivity_mass_in_electron_masses": {"300 K": [0.54, 0.54, 0.56, 0.72], "600 K": [0.62, 0.62, 0.64, 0.78], "900 K": [0.7, 0.7, 0.71, 0.83]}, "seebeck_mass_in_electron_masses": {"300 K": [1.7, 1.7, 1.8, 1.6], "600 K": [1.7, 1.7, 1.7, 1.6], "900 K": [1.7, 1.7, 1.7, 1.6]}, "highest_power_factor_over_relaxation_time_1e10_W_per_m_K2_s": {"300 K": 18, "600 K": 39, "900 K": 58}, "doping_at_that_power_factor_per_cm3": {"300 K": 2e+20, "600 K": 4e+20, "900 K": 6e+20}, "seebeck_coefficient_at_that_power_factor_microvolt_per_K": {"300 K": -138, "600 K": -160, "900 K": -165}, "gap_of_these_bands_eV": 0.28}, "ground_state": {"method": "r²SCAN+rVV10", "program": "dft", "energy_above_hull_meV_per_atom": 53, "magnetic_order": "none"}, "notes_on_the_results": {"notes": ["The bands are r²SCAN's, corrected by a fit to HSE06's own levels at 36 k-points. Near the edges the fit misses a point that is left out of it by about 6 meV, on average.", "The bands have a gap of 0.28 eV, against a gap of 0.17 eV in r²SCAN with spin–orbit coupling. HSE06 was made self-consistent on a thin k-mesh, which can widen a narrow gap by about 0.05 eV. HSE06 places f bands only roughly, so these results would be unreliable if the narrow f bands of La lay near a band edge, which this calculation doesn't tell.", "Within 0.3 eV of their bottom, the conduction bands have minima at the zone-boundary point k = (0.5, 0.5, −0.5) (2 valleys) and at the zone-boundary point k = (0, 1, 0) (one valley, 0.03 eV higher). Here k is in the reciprocal axes of the conventional cell. Valleys with a barrier of under 15 meV between them count as one. Where two bands cross, the interpolation can make the crossing look like a valley.", "The sums count the calculated bands' states within 1.2 eV of the band edges, with BoltzTraP2's limit on the Fermi function's argument (fd._FD_XMAX) set to 60. For the second set, our script finds the mean squared velocity at each energy in bins of 0.005 meV, on up to eight randomly shifted k-meshes.", "BoltzTraP2 interpolated the bands from 1,116 k-points that symmetry leaves distinct, and misses further points near the edges by about 2 meV. The crystal's lattice planes lie up to 8.0 Å apart, so each k-point near a band edge was put on a line of 16 across the zone, at right angles to those planes. As a check, the sums were repeated with lines of half as many, and with a Fourier series that is smoother from one line to the next, and on a coarser mesh of the interpolated bands, each time with other random shifts. That changes the given tables of Seebeck coefficients and conductivities by 5% or less, with a coefficient's size taken as at least 86 μV/K and at most 500.", "The undoped crystal's own electrons and holes change the coefficient by 10 μV/K or more up to 10¹⁹ per cm³ at 600 K and up to 10²⁰ at 900 K, and the second set's often at heavier doping and lower temperature too. Those values, of which some even have their sign reversed, hang on the gap, and on giving electrons and holes the same relaxation time.", "The remaining notes are on the crystal's structure and ground state.", "In r²SCAN+rVV10, a gap as narrow as this crystal's is often half the real one, or less."]}, "run_times": {"this_property": ["r²SCAN single point, 2 runs (12 atoms): 11 s (3×3×3 k-mesh) and 18 s (100 k-points) on 4 vCPUs (AMD EPYC).", "r²SCAN single point with band energies, 2 runs (12 atoms, 63 k-points): 11 s (bands at 30 k-points) and 21 s (bands at 119 k-points) on 16 vCPUs (AMD EPYC).", "r²SCAN+SOC single point with band energies, 12 runs (12 atoms, 48 k-points): from 23 s (bands at 5 k-points) to 1.9 min (bands at 68 k-points) on 16 vCPUs (Intel Xeon), summing to 14 min.", "Gaussian-process model of a hybrid's correction to the bands, 3 runs: 2 s each on 4 vCPUs (Intel Xeon), summing to 6 s.", "HSE06+SOC single point with band energies, 3 runs (12 atoms, 12 k-points, light settings): from 2.1 min (bands at 9 k-points) to 3.2 min (bands at 12 k-points) on 32 vCPUs (Intel Xeon), summing to 7.6 min.", "r²SCAN+SOC single point with band energies, 8 runs (12 atoms, 48 k-points, bands at 82 k-points): 77 s to 3.4 min each on 16 vCPUs (Intel Xeon), summing to 19 min.", "BoltzTraP2, band interpolation and Boltzmann transport, 4 runs (12 atoms, 7 bands): from 23 s to 46 s (both of those: 1,116 irreducible k-points) on 4 vCPUs (AMD EPYC), summing to 2.4 min.", "BoltzTraP2, band interpolation and search for valleys (12 atoms, 7 bands, 466 irreducible k-points): 13 s on 4 vCPUs (AMD EPYC).", "Together these used 13 vCPU-hours."]}}